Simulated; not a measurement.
{"series": "Core levels after adsorption of the methylaluminium chlorides on bare Cu(111)", "what_changes": "the number of Cl", "about": "These values are gathered from the members' own records, and the series may have further members that aren't given here. A pair of members is compared in the methods that have both. The methods disagree on it if two put it in opposite orders, each by more than any stated margin, and it's otherwise too close to tell if one is within that margin. Signs are counted likewise. A percentage is null where the mean size is within the margin. Agreement between methods doesn't show that they're right.", "quantities": [{"quantity": "Al 2p3/2 binding energy from the Fermi level, in eV", "methods_and_checks": ["Plane-wave PAW DFT in VASP 6.6.1, as the difference of total energies with and without a core hole, corrected on a surface for the hole's periodic images. Each functional takes the same structure, which r²SCAN+rVV10 in our DFT code relaxed, mostly from a learned potential's proposal. Each element's binding energies are tied to one measured line, so the functionals' agreement on their size shows little, and it's their changes between members that test them. The runs have a frozen core, and on our test molecules r²SCAN's 2p shifts of Al, Si, P and S were on average 6 to 7% larger than all-electron PySCF's, by up to 0.6 eV, and some metals' were off by as large a share or more. A small shift whose initial- and final-state parts nearly cancel can be off by a larger one. A member with unlike atoms of an element gives the sort that its note names. Unless the quantity names an element, that atom can be of another element from one member to the next, as the one that binds comes first. Outside metals each face has its own zero, its vacuum level, so a change of binding energy between faces includes that of their potentials, and spectra wouldn't show it as it stands. Members can differ in their site and coverage, and their own records have the known errors."], "members": [{"member": "AlMe3", "note": "2p3/2 of Al in AlMe3, bonded to 3 C, and to 3 Cu of the surface; its sort is unchecked against measurements", "r²SCAN": 72.28, "RPBE": 72.34, "PBEsol": 72.27}, {"member": "AlMe2Cl", "note": "2p3/2 of Al in AlMe2Cl, bonded to 2 C and Cl, and to 3 Cu of the surface; its sort is unchecked against measurements", "r²SCAN": 72.56, "RPBE": 72.61, "PBEsol": 72.54}, {"member": "AlMeCl2", "note": "2p3/2 of Al in AlMeCl2, bonded to C and 2 Cl, and to 3 Cu of the surface; its sort is unchecked against measurements", "r²SCAN": 73.31, "RPBE": 73.32, "PBEsol": 73.25}, {"member": "AlCl3", "note": "2p3/2 of Al in AlCl3, bonded to 3 Cl, and to 3 Cu of the surface; its sort is unchecked against measurements", "r²SCAN": 73.9, "RPBE": 73.85, "PBEsol": 73.77}], "agreement": {"margin": 0.1, "all methods": {"on_each_member's_sign": {"agree": 4, "disagree": 0}, "on_each_pair's_order": {"agree": 6, "disagree": 0}}, "RPBE against r²SCAN": {"on_each_member's_sign": {"agree": 4, "disagree": 0}, "on_each_pair's_order": {"agree": 6, "disagree": 0}, "mean_difference": 0.0175, "mean_absolute_difference_as_percent_of_the_mean_size": 0.1, "mean_absolute_difference_in_changes_between_members_as_percent_of_their_mean_size": 6.6}, "PBEsol against r²SCAN": {"on_each_member's_sign": {"agree": 4, "disagree": 0}, "on_each_pair's_order": {"agree": 6, "disagree": 0}, "mean_difference": -0.055, "mean_absolute_difference_as_percent_of_the_mean_size": 0.1, "mean_absolute_difference_in_changes_between_members_as_percent_of_their_mean_size": 7.1}}}, {"quantity": "shift of the named atom's line from the free molecule's, in eV", "methods_and_checks": ["Plane-wave PAW DFT in VASP 6.6.1, as the difference of total energies with and without a core hole, corrected on a surface for the hole's periodic images. Each functional takes the same structure, which r²SCAN+rVV10 in our DFT code relaxed, mostly from a learned potential's proposal. Each element's binding energies are tied to one measured line, so the functionals' agreement on their size shows little, and it's their changes between members that test them. The runs have a frozen core, and on our test molecules r²SCAN's 2p shifts of Al, Si, P and S were on average 6 to 7% larger than all-electron PySCF's, by up to 0.6 eV, and some metals' were off by as large a share or more. A small shift whose initial- and final-state parts nearly cancel can be off by a larger one. A member with unlike atoms of an element gives the sort that its note names. Unless the quantity names an element, that atom can be of another element from one member to the next, as the one that binds comes first. Outside metals each face has its own zero, its vacuum level, so a change of binding energy between faces includes that of their potentials, and spectra wouldn't show it as it stands. Members can differ in their site and coverage, and their own records have the known errors."], "members": [{"member": "AlMe3", "note": "2p3/2 of Al in AlMe3, bonded to 3 C, and to 3 Cu of the surface; counted from free AlMe3's Al bonded to 3 C; its sort is unchecked against measurements", "r²SCAN": -2.21, "RPBE": -2.33, "PBEsol": -2.12}, {"member": "AlMe2Cl", "note": "2p3/2 of Al in AlMe2Cl, bonded to 2 C and Cl, and to 3 Cu of the surface; counted from free AlMe2Cl's Al bonded to 2 C and Cl; its sort is unchecked against measurements", "r²SCAN": -3.04, "RPBE": -3.12, "PBEsol": -2.9}, {"member": "AlMeCl2", "note": "2p3/2 of Al in AlMeCl2, bonded to C and 2 Cl, and to 3 Cu of the surface; counted from free AlMeCl2's Al bonded to C and 2 Cl; its sort is unchecked against measurements", "r²SCAN": -3.38, "RPBE": -3.43, "PBEsol": -3.21}, {"member": "AlCl3", "note": "2p3/2 of Al in AlCl3, bonded to 3 Cl, and to 3 Cu of the surface; counted from free AlCl3's Al bonded to 3 Cl; its sort is unchecked against measurements", "r²SCAN": -3.89, "RPBE": -3.93, "PBEsol": -3.71}], "agreement": {"margin": 0.1, "all methods": {"on_each_member's_sign": {"agree": 4, "disagree": 0}, "on_each_pair's_order": {"agree": 6, "disagree": 0}}, "RPBE against r²SCAN": {"on_each_member's_sign": {"agree": 4, "disagree": 0}, "on_each_pair's_order": {"agree": 6, "disagree": 0}, "mean_difference": -0.0725, "mean_absolute_difference_as_percent_of_the_mean_size": 2.3, "mean_absolute_difference_in_changes_between_members_as_percent_of_their_mean_size": 5.0}, "PBEsol against r²SCAN": {"on_each_member's_sign": {"agree": 4, "disagree": 0}, "on_each_pair's_order": {"agree": 6, "disagree": 0}, "mean_difference": 0.145, "mean_absolute_difference_as_percent_of_the_mean_size": 4.6, "mean_absolute_difference_in_changes_between_members_as_percent_of_their_mean_size": 5.6}}}, {"quantity": "C 1s binding energy from the Fermi level, in eV", "methods_and_checks": ["Plane-wave PAW DFT in VASP 6.6.1, as the difference of total energies with and without a core hole, corrected on a surface for the hole's periodic images. Each functional takes the same structure, which r²SCAN+rVV10 in our DFT code relaxed, mostly from a learned potential's proposal. Each element's binding energies are tied to one measured line, so the functionals' agreement on their size shows little, and it's their changes between members that test them. The runs have a frozen core, and on our test molecules r²SCAN's 2p shifts of Al, Si, P and S were on average 6 to 7% larger than all-electron PySCF's, by up to 0.6 eV, and some metals' were off by as large a share or more. A small shift whose initial- and final-state parts nearly cancel can be off by a larger one. A member with unlike atoms of an element gives the sort that its note names. Unless the quantity names an element, that atom can be of another element from one member to the next, as the one that binds comes first. Outside metals each face has its own zero, its vacuum level, so a change of binding energy between faces includes that of their potentials, and spectra wouldn't show it as it stands. Members can differ in their site and coverage, and their own records have the known errors."], "members": [{"member": "AlMe3", "note": "1s of C in AlMe3, bonded to 3 H and Al, and to Cu of the surface; its sort is unchecked against measurements", "r²SCAN": 283.43, "RPBE": 283.5, "PBEsol": 283.51}, {"member": "AlMe2Cl", "note": "1s of C in AlMe2Cl, bonded to 3 H and Al; its sort is unchecked against measurements", "r²SCAN": 282.78, "RPBE": 282.88, "PBEsol": 282.85}, {"member": "AlMeCl2", "note": "1s of C in AlMeCl2, bonded to 3 H and Al; its sort is unchecked against measurements", "r²SCAN": 283.01, "RPBE": 283.12, "PBEsol": 283.1}], "agreement": {"margin": 0.1, "all methods": {"on_each_member's_sign": {"agree": 3, "disagree": 0}, "on_each_pair's_order": {"agree": 3, "disagree": 0}}, "RPBE against r²SCAN": {"on_each_member's_sign": {"agree": 3, "disagree": 0}, "on_each_pair's_order": {"agree": 3, "disagree": 0}, "mean_difference": 0.0933, "mean_absolute_difference_as_percent_of_the_mean_size": 0.0, "mean_absolute_difference_in_changes_between_members_as_percent_of_their_mean_size": 6.2}, "PBEsol against r²SCAN": {"on_each_member's_sign": {"agree": 3, "disagree": 0}, "on_each_pair's_order": {"agree": 3, "disagree": 0}, "mean_difference": 0.08, "mean_absolute_difference_as_percent_of_the_mean_size": 0.0, "mean_absolute_difference_in_changes_between_members_as_percent_of_their_mean_size": 3.1}}}, {"quantity": "shift from the substrate's own line, of a surface atom that the species has changed, in eV", "methods_and_checks": ["Plane-wave PAW DFT in VASP 6.6.1, as the difference of total energies with and without a core hole, corrected on a surface for the hole's periodic images. Each functional takes the same structure, which r²SCAN+rVV10 in our DFT code relaxed, mostly from a learned potential's proposal. Each element's binding energies are tied to one measured line, so the functionals' agreement on their size shows little, and it's their changes between members that test them. The runs have a frozen core, and on our test molecules r²SCAN's 2p shifts of Al, Si, P and S were on average 6 to 7% larger than all-electron PySCF's, by up to 0.6 eV, and some metals' were off by as large a share or more. A small shift whose initial- and final-state parts nearly cancel can be off by a larger one. A member with unlike atoms of an element gives the sort that its note names. Unless the quantity names an element, that atom can be of another element from one member to the next, as the one that binds comes first. Outside metals each face has its own zero, its vacuum level, so a change of binding energy between faces includes that of their potentials, and spectra wouldn't show it as it stands. Members can differ in their site and coverage, and their own records have the known errors."], "members": [{"member": "AlMe3", "note": "2p3/2 of surface Cu bonded to 9 Cu, and to C and Al of the species; its sort is unchecked against measurements", "r²SCAN": -0.02, "RPBE": -0.02, "PBEsol": -0.01}, {"member": "AlMe2Cl", "note": "2p3/2 of surface Cu bonded to 9 Cu, and to Cl and Al of the species; its sort is unchecked against measurements", "r²SCAN": -0.11, "RPBE": -0.12, "PBEsol": -0.11}, {"member": "AlMeCl2", "note": "2p3/2 of surface Cu bonded to 9 Cu, and to Cl and Al of the species; its sort is unchecked against measurements", "r²SCAN": -0.1, "RPBE": -0.11, "PBEsol": -0.1}, {"member": "AlCl3", "note": "2p3/2 of surface Cu bonded to 9 Cu, and to Al of the species; its sort is unchecked against measurements", "r²SCAN": 0.16, "RPBE": 0.15, "PBEsol": 0.15}], "agreement": {"margin": 0.1, "all methods": {"on_each_member's_sign": {"agree": 2, "disagree": 0, "too_close_to_tell": 2}, "on_each_pair's_order": {"agree": 3, "disagree": 0, "too_close_to_tell": 3}}, "RPBE against r²SCAN": {"on_each_member's_sign": {"agree": 2, "disagree": 0, "too_close_to_tell": 2}, "on_each_pair's_order": {"agree": 3, "disagree": 0, "too_close_to_tell": 3}, "mean_difference": -0.0075, "mean_absolute_difference_as_percent_of_the_mean_size": null, "mean_absolute_difference_in_changes_between_members_as_percent_of_their_mean_size": 3.4}, "PBEsol against r²SCAN": {"on_each_member's_sign": {"agree": 2, "disagree": 0, "too_close_to_tell": 2}, "on_each_pair's_order": {"agree": 3, "disagree": 0, "too_close_to_tell": 3}, "mean_difference": 0.0, "mean_absolute_difference_as_percent_of_the_mean_size": null, "mean_absolute_difference_in_changes_between_members_as_percent_of_their_mean_size": 6.7}}}, {"quantity": "Cl 2p3/2 binding energy from the Fermi level, in eV", "methods_and_checks": ["Plane-wave PAW DFT in VASP 6.6.1, as the difference of total energies with and without a core hole, corrected on a surface for the hole's periodic images. Each functional takes the same structure, which r²SCAN+rVV10 in our DFT code relaxed, mostly from a learned potential's proposal. Each element's binding energies are tied to one measured line, so the functionals' agreement on their size shows little, and it's their changes between members that test them. The runs have a frozen core, and on our test molecules r²SCAN's 2p shifts of Al, Si, P and S were on average 6 to 7% larger than all-electron PySCF's, by up to 0.6 eV, and some metals' were off by as large a share or more. A small shift whose initial- and final-state parts nearly cancel can be off by a larger one. A member with unlike atoms of an element gives the sort that its note names. Unless the quantity names an element, that atom can be of another element from one member to the next, as the one that binds comes first. Outside metals each face has its own zero, its vacuum level, so a change of binding energy between faces includes that of their potentials, and spectra wouldn't show it as it stands. Members can differ in their site and coverage, and their own records have the known errors."], "members": [{"member": "AlMe2Cl", "note": "2p3/2 of Cl in AlMe2Cl, bonded to Al, and to Cu of the surface; its sort is unchecked against measurements", "r²SCAN": 198.48, "RPBE": 198.51, "PBEsol": 198.49}, {"member": "AlMeCl2", "note": "2p3/2 of Cl in AlMeCl2, bonded to Al, and to Cu of the surface; its sort is unchecked against measurements", "r²SCAN": 198.57, "RPBE": 198.6, "PBEsol": 198.58}, {"member": "AlCl3", "note": "2p3/2 of Cl in AlCl3, bonded to Al, and to Cu of the surface; its sort is unchecked against measurements", "r²SCAN": 198.54, "RPBE": 198.57, "PBEsol": 198.54}], "agreement": {"margin": 0.1, "all methods": {"on_each_member's_sign": {"agree": 3, "disagree": 0}, "on_each_pair's_order": {"agree": 0, "disagree": 0, "too_close_to_tell": 3}}, "RPBE against r²SCAN": {"on_each_member's_sign": {"agree": 3, "disagree": 0}, "on_each_pair's_order": {"agree": 0, "disagree": 0, "too_close_to_tell": 3}, "mean_difference": 0.03, "mean_absolute_difference_as_percent_of_the_mean_size": 0.0, "mean_absolute_difference_in_changes_between_members_as_percent_of_their_mean_size": null}, "PBEsol against r²SCAN": {"on_each_member's_sign": {"agree": 3, "disagree": 0}, "on_each_pair's_order": {"agree": 0, "disagree": 0, "too_close_to_tell": 3}, "mean_difference": 0.00667, "mean_absolute_difference_as_percent_of_the_mean_size": 0.0, "mean_absolute_difference_in_changes_between_members_as_percent_of_their_mean_size": null}}}]}